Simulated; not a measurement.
{"formula": "Ca4IrZn", "space_group": "C2/c", "property": "plasma frequency and Fermi velocity", "method": {"name": "r²SCAN", "program": "The DFT code and BoltzTraP2 26.3.1", "known_error": "In our tests on 28 metals, its plasma frequencies missed the measured ones by 13% in the median and were mostly too high, most of all in the magnets Fe and FeSn, at 1.7 and 2.6 times the measured."}, "notes": ["BoltzTraP2 interpolated the bands from 1268 irreducible k-points. The sums over the Fermi surface are at 300 K, without spin–orbit coupling. The plasma frequency is Drude's, unscreened. All electrons are taken to have one mean free path λ, which isn't calculated. Correlations that make electrons heavier are left out."], "values": {"plasma_frequency_eV": 2.63, "rms_fermi_velocity_1e5_m_per_s": 3.73, "resistivity_times_mean_free_path_1e-16_ohm_m2": 28.1, "lowest_plasma_frequency_eV": 2.27, "highest_plasma_frequency_eV": 3.22, "resistivity_times_mean_free_path_along_best_axis_1e-16_ohm_m2": 20.0, "resistivity_times_mean_free_path_along_worst_axis_1e-16_ohm_m2": 36.7}, "structure": {"cell": {"a": 9.219, "b": 13.574, "c": 6.361, "beta": 119.42}, "sites": [["Ca", "8f", 0.1146, 0.1693, 0.0819], ["Ca", "8f", 0.2133, 0.4354, 0.2986], ["Ir", "4e", 0, 0.0007, 0.25], ["Zn", "4e", 0, 0.6353, 0.25]], "relaxed_in": "r²SCAN", "starting_structure": "a calculated one from the Alexandria database"}, "ground_state": {"method": "r²SCAN", "program": "dft", "energy_above_hull_meV_per_atom": 24, "magnetic_order": "none"}, "notes_on_the_results": {"notes": ["The plasma frequency is 3.22 eV at 14° from [101], 2.29 at 10° from [10−1] and 2.27 along b, with a root mean square of 2.63. On their own k-mesh, these sums have 0.55 states per eV and atom at the Fermi level.", "The resistivity times λ is 20.0 × 10⁻¹⁶ Ω m² at 23° from [101], 34.0 along [10−1] and 36.7 along b, with a harmonic mean of 28.1."]}, "run_times": {"this_property": ["r²SCAN single point with band energies, 7 runs (12 atoms, 126 k-points): from 13 s (bands at 74 k-points) to 68 s (bands at 1,268 k-points) on 16 vCPUs (AMD EPYC), summing to 4.3 min.", "BoltzTraP2, band interpolation and Boltzmann transport, 4 runs (12 atoms, 7 bands): from 3 s (74 irreducible k-points) to 6 s (1,268 irreducible k-points) on 4 vCPUs (AMD EPYC), summing to 15 s.", "Together these used 70 vCPU-minutes."]}}